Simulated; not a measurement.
{"formula": "Sr2Pt3ZnGe4", "space_group": "P-4m2", "property": "surface energy and work function", "of": {"face": "(1 0 0)", "terminations": ["SrPt2Ge2, with SrPtZnGe2 at 2.19 Å beneath it as cut", "SrPtZnGe2, with SrPt2Ge2 at 2.20 Å beneath it as cut"]}, "method": {"name": "r²SCAN on a slab", "program": "dft", "known_error": "In our r²SCAN tests, work functions were 0.2 eV too low on average and up to 0.7 (37 faces of 16 crystals), and five elements' mean surface energies within 21% of measurement; compounds' are untested."}, "notes": ["The surface stress is rough: in our test on one face of a metal, it went from 0.8 to 1.9 N/m with the mesh and the thickness.", "The cut breaks 13.3 Sr–Ge (3.33 to 3.37 Å), 11.1 Sr–Pt (3.37 to 3.38 Å), 6.7 Pt–Ge (2.52 to 2.58 Å), 4.4 Pt–Zn (3.10 Å), 2.2 Sr–Zn (3.38 Å) and 2.2 Zn–Ge (2.58 Å) bonds per nm², for the two new faces together.", "The slab's two sides differ, so its energy and stress are their means, and any pair of numbers is in the order of the terminations.", "The slab is bare and stoichiometric. A learned potential (PET-OMat) chose its cut and starting positions, from which r²SCAN relaxed it, with its middle held. A reconstruction may have been missed, and no other thickness was tried.", "The values leave out spin–orbit coupling."], "values": {"mean_surface_energy_J_per_m2": 0.95, "work_function_eV": [3.91, 3.92], "mean_tensile_surface_stress_averaged_over_directions_N_per_m": 1.7, "outer_atoms_move_out_from_slab_middle_A": [{"Sr": -0.01, "Pt": {"least": -0.39, "greatest": -0.04}, "Ge": 0.16}, {"Sr": 0.0, "Pt": -0.1, "Zn": 0.03, "Ge": {"least": -0.06, "greatest": 0.15}}]}, "structure": {"cell": {"a": 4.39, "c": 10.24}, "sites": [["Sr", "2g", 0, 0.5, 0.2504], ["Pt", "1a", 0, 0, 0], ["Pt", "2g", 0, 0.5, 0.6205], ["Zn", "1b", 0.5, 0.5, 0], ["Ge", "1c", 0.5, 0.5, 0.5], ["Ge", "1d", 0, 0, 0.5], ["Ge", "2g", 0, 0.5, 0.8669]], "relaxed_in": "r²SCAN", "starting_structure": "a calculated one from the Alexandria database", "slab": {"atoms": 30, "thickness_A": 13.2, "surface_cell": {"a": 4.39, "b": 10.24, "gamma": 90.0}}}, "ground_state": {"method": "r²SCAN", "program": "dft", "energy_above_hull_meV_per_atom": 11, "magnetic_order": "none"}, "run_times": {"this_property": ["The learned potential PET-OMat, first guess at the structure, which DFT may not use (10 atoms): 12 s on 4 vCPUs (AMD EPYC).", "The learned potential PET-OMat, screening and relaxations of candidate slabs, 3 runs (at most 112 atoms): from 32 s (1 face) to 4.9 min (13 faces) on 16 vCPUs, summing to 6.2 min.", "r²SCAN relaxation in a fixed cell, 4 runs (cell with vacuum): from 28 s (20 atoms, 81 k-points, 4 steps) to 2.2 min (40 atoms, 24 k-points, 5 steps) on 16 vCPUs, summing to 5.9 min.", "r²SCAN single point, 8 runs: from 12 s (10 atoms, 1,183 k-points) to 4.5 min (30 atoms, 78 k-points, cell with vacuum) on 16 vCPUs, summing to 11 min.", "Together these used 6.1 vCPU-hours.", "These runs were for 4 cuts of its faces together."]}}